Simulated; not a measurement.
{"formula": "SrYGa3O7", "space_group": "Cmm2", "property": "Seebeck coefficient against doping and temperature", "of": {"carriers": "electrons"}, "method": {"name": "Boltzmann equation at a constant relaxation time, on HSE06's bands with spin–orbit coupling, as our own script fitted them to its levels and r²SCAN's", "program": "The DFT code and BoltzTraP2 26.3.1", "known_error": "In our only tests with gaps over 1 eV in r²SCAN, on three oxides and TiCoSb, whose gaps reach 2.2 eV, it fell short of all 14 measured coefficients, typically by a third."}, "notes": ["BoltzTraP2 interpolated the bands from 102 k-points that symmetry leaves distinct, and misses further points near the edges by about 2 meV.", "Each mass is that of one parabolic band with as many electrons and the same conductivity or Seebeck coefficient.", "The values without an axis are for grains of all orientations side by side.", "While one sign of carrier conducts, the coefficient depends on how the relaxation time changes with energy, and not on its length. The second set of values has scattering in proportion to the density of states, which in doped crystals missed measurements by more, nearly always falling short, and sometimes had the wrong sign.", "The highest power factor is sought among the dopings of 10¹⁷ to 10²¹ per cm³ that give the coefficient the carriers' own sign, and leave the Fermi level within 0.5 eV of the gap.", "Doping only moves the Fermi level in the static crystal's bands, which is crude at 10²¹ per cm³. Phonon drag and polarons are left out, and whether the crystal can be so doped or so heated isn't calculated.", "The remaining notes are on the crystal's structure and ground state.", "The gap in r²SCAN is typically 20 to 30% too narrow, by our tests."], "caution": "Some of these results are doubtful; see the notes after them.", "values": {"net_doping_per_cm3": [1e+18, 1e+19, 1e+20, 1e+21], "seebeck_coefficient_microvolt_per_K": {"300 K": [-374, -186, -55, null], "600 K": [-464, -270, -104, null], "900 K": [-518, -322, -143, null]}, "seebeck_coefficient_with_scattering_by_density_of_states_microvolt_per_K": {"300 K": [-324, -144, -34, null], "600 K": [-414, -222, -68, null], "900 K": [-466, -271, -99, null]}, "seebeck_coefficient_by_axis_microvolt_per_K": {"a": {"300 K": [-374, -186, -56, null], "600 K": [-464, -270, -104, null], "900 K": [-518, -322, -143, null]}, "b": {"300 K": [-374, -186, -56, null], "600 K": [-464, -270, -104, null], "900 K": [-518, -322, -143, null]}, "c": {"300 K": [-374, -186, -55, null], "600 K": [-464, -269, -104, null], "900 K": [-517, -321, -143, null]}}, "conductivity_over_relaxation_time_1e18_per_ohm_m_s": {"300 K": [0.07, 0.7, 6.5, null], "600 K": [0.068, 0.67, 6.4, null], "900 K": [0.066, 0.65, 6.2, null]}, "conductivity_over_relaxation_time_by_axis_1e18_per_ohm_m_s": {"a": {"300 K": [0.069, 0.68, 6.4, null], "600 K": [0.067, 0.66, 6.3, null], "900 K": [0.064, 0.64, 6.2, null]}, "b": {"300 K": [0.072, 0.71, 6.7, null], "600 K": [0.07, 0.69, 6.6, null], "900 K": [0.067, 0.67, 6.4, null]}, "c": {"300 K": [0.07, 0.69, 6.5, null], "600 K": [0.067, 0.67, 6.3, null], "900 K": [0.065, 0.65, 6.2, null]}}, "fermi_level_above_the_conduction_band_bottom_eV": {"300 K": [-0.05, 0.03, 0.19, null], "600 K": [-0.15, -0.02, 0.18, null], "900 K": [-0.27, -0.09, 0.15, null]}, "conductivity_mass_in_electron_masses": {"300 K": [0.4, 0.41, 0.43, null], "600 K": [0.42, 0.42, 0.44, null], "900 K": [0.43, 0.43, 0.45, null]}, "seebeck_mass_in_electron_masses": {"300 K": [0.39, 0.39, 0.4, null], "600 K": [0.4, 0.4, 0.41, null], "900 K": [0.4, 0.4, 0.41, null]}, "highest_power_factor_over_relaxation_time_1e10_W_per_m_K2_s": {"300 K": 2.6, "600 K": 7.1, "900 K": 13}, "doping_at_that_power_factor_per_cm3": {"300 K": 2e+19, "600 K": 6e+19, "900 K": 1e+20}, "seebeck_coefficient_at_that_power_factor_microvolt_per_K": {"300 K": -130, "600 K": -134, "900 K": -138}, "gap_of_these_bands_eV": 4.98}, "structure": {"cell": {"a": 11.073, "b": 11.364, "c": 5.239}, "sites": [["Sr", "4e", 0, 0.1617, 0], ["Y", "4d", 0.341, 0, 0.0263], ["Ga", "4c", 0.25, 0.25, 0.4991], ["Ga", "4d", 0.1512, 0, 0.4743], ["Ga", "4e", 0, 0.3602, 0.5438], ["O", "2a", 0, 0, 0.3374], ["O", "2b", 0, 0.5, 0.7273], ["O", "4d", 0.1614, 0, 0.8153], ["O", "4e", 0, 0.3762, 0.2001], ["O", "8f", 0.1265, 0.2899, 0.7108], ["O", "8f", 0.2239, 0.1216, 0.2901]], "relaxed_in": "r²SCAN", "starting_structure": "a calculated one from the Materials Project"}, "ground_state": {"method": "r²SCAN", "program": "dft", "energy_above_hull_meV_per_atom": 30, "magnetic_order": "none"}, "notes_on_the_results": {"notes": ["The bands are r²SCAN's, corrected by a fit to HSE06's own levels at 38 k-points. Near the edges the fit misses a point that is left out of it by about 3 meV, on average.", "The bands have a gap of 4.98 eV, against a gap of 3.91 eV in r²SCAN with spin–orbit coupling.", "Within 0.3 eV of their bottom, the conduction bands have minima at Γ (one valley).", "A null Seebeck coefficient at one doping is where the Fermi level would lie over 0.5 eV beyond the gap, which wasn't calculated."]}, "run_times": {"this_property": ["r²SCAN+SOC single point with band energies, 5 runs (24 atoms, 24 k-points): from 10 s (bands at 4 k-points) to 1.9 min (bands at 70 k-points) on 16 vCPUs, summing to 5.0 min.", "Gaussian-process model of a hybrid's correction to the bands, 3 runs: 1 s each on 4 vCPUs (Intel Xeon), summing to 3 s.", "HSE06+SOC single point with band energies, 5 runs (24 atoms, 16 k-points, bands at 6 k-points, light settings): 2.3 to 4.7 min each on 32 vCPUs (Intel Xeon), summing to 18 min.", "BoltzTraP2, band interpolation and Boltzmann transport (24 atoms, 38 bands, 102 irreducible k-points): 6 s on 4 vCPUs (Intel Xeon).", "BoltzTraP2, band interpolation and search for valleys (24 atoms, 38 bands, 102 irreducible k-points): 2 s on 4 vCPUs (Intel Xeon).", "Together these used 11 vCPU-hours."]}}